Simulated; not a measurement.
{"formula": "Y4Ti3SnO14", "space_group": "R-3m", "property": "infrared spectrum", "method": {"name": "r²SCAN, from the harmonic vibrations at Γ and the Born charges", "program": "dft", "known_error": "In our tests of r²SCAN on 200 measured infrared and Raman lines of 41 crystals, half of the frequencies were within 1.6% and nine in ten within 7%, soft ones worst, but no intensity was compared with a measurement."}, "notes": ["By symmetry, the optical modes are 5A1g + 7Eg, seen in Raman spectra alone; 10A2u + 14Eu, seen in infrared spectra alone; and 4A1u + 2A2g, seen in neither.", "Only a few kinds of bond are examined in naming a mode's motion, so it may also stretch others.", "The lines are at their harmonic, transverse frequencies, and a negative one is imaginary. Stability away from Γ wasn't calculated. Intensities are areas, averaged over directions and for a mole of the formula as it's written. A relative one has the largest as 100, and is null where symmetry forbids the line. Brackets give the direction of the field that is absorbed. Only the main shares of the kinetic energy are given.", "The values leave out spin–orbit coupling.", "The remaining notes are on the crystal's structure and ground state.", "In a wide-gap oxide of Ti, V, Nb, Ta, Mo or W, the gap in r²SCAN is typically 0 to 15% below the measured edge of absorption, by our tests."], "caution": "Some of these results are doubtful; see the notes after them.", "structure": {"cell": {"a": 7.197, "c": 17.6}, "sites": [["Y", "3a", 0, 0, 0], ["Y", "9d", 0.5, 0, 0.5], ["Ti", "9e", 0.5, 0, 0], ["Sn", "3b", 0, 0, 0.5], ["O", "6c", 0, 0, 0.1241], ["O", "18h", 0.1353, 0.8647, 0.69], ["O", "18h", 0.1437, 0.8563, 0.4439]], "relaxed_in": "r²SCAN", "starting_structure": "a calculated one from the Materials Project"}, "values": {"infrared_active_lines": 24, "strongest_line_cm-1": null, "as_calculated_for_the_unstable_structure": {"strongest_line_cm-1": 367, "its_intensity_km_per_mol": 6436, "total_intensity_km_per_mol": 32436, "highest_polar_longitudinal_frequency_cm-1": 732, "lines": [{"frequency_cm-1": -62, "symmetry": "A1u", "relative_intensity": null, "raman_active": false, "kinetic_energy": "Ti 99%", "motion": "stretches Ti–O"}, {"frequency_cm-1": -41, "symmetry": "Eu (⊥ c)", "relative_intensity": 73, "raman_active": false, "kinetic_energy": "Ti 57%, Y 33%"}, {"frequency_cm-1": -27, "symmetry": "Eu (⊥ c)", "relative_intensity": 31, "raman_active": false, "kinetic_energy": "Y 69%, Ti 27%"}, {"frequency_cm-1": 76, "symmetry": "Eu (⊥ c)", "relative_intensity": 16, "raman_active": false, "kinetic_energy": "Y 84%"}, {"frequency_cm-1": 79, "symmetry": "A2u (∥ c)", "relative_intensity": 14, "raman_active": false, "kinetic_energy": "Y 55%, Sn 22%, O 18%"}, {"frequency_cm-1": 102, "symmetry": "A1u", "relative_intensity": null, "raman_active": false, "kinetic_energy": "Y 99%"}, {"frequency_cm-1": 138, "symmetry": "Eu (⊥ c)", "relative_intensity": 21, "raman_active": false, "kinetic_energy": "Y 54%, Ti 27%"}, {"frequency_cm-1": 143, "symmetry": "A2u (∥ c)", "relative_intensity": 31, "raman_active": false, "kinetic_energy": "Y 43%, O 28%, Sn 23%"}, {"frequency_cm-1": 152, "symmetry": "Eu (⊥ c)", "relative_intensity": 4, "raman_active": false, "kinetic_energy": "O 38%, Sn 37%, Y 20%"}, {"frequency_cm-1": 192, "symmetry": "Eu (⊥ c)", "relative_intensity": 9, "raman_active": false, "kinetic_energy": "Y 54%, O 36%"}, {"frequency_cm-1": 201, "symmetry": "Eu (⊥ c)", "relative_intensity": 60, "raman_active": false, "kinetic_energy": "O 73%, Ti 17%"}, {"frequency_cm-1": 218, "symmetry": "A2u (∥ c)", "relative_intensity": 12, "raman_active": false, "kinetic_energy": "O 36%, Y 30%, Sn 24%"}, {"frequency_cm-1": 245, "symmetry": "Eg", "relative_intensity": null, "raman_active": true, "kinetic_energy": "O 100%"}, {"frequency_cm-1": 248, "symmetry": "A2u (∥ c)", "relative_intensity": 0, "raman_active": false, "kinetic_energy": "O 84%"}, {"frequency_cm-1": 277, "symmetry": "Eu (⊥ c)", "relative_intensity": 16, "raman_active": false, "kinetic_energy": "O 90%"}, {"frequency_cm-1": 281, "symmetry": "A2g", "relative_intensity": null, "raman_active": false, "kinetic_energy": "O 100%"}, {"frequency_cm-1": 282, "symmetry": "A1g", "relative_intensity": null, "raman_active": true, "kinetic_energy": "O 100%"}, {"frequency_cm-1": 295, "symmetry": "Eg", "relative_intensity": null, "raman_active": true, "kinetic_energy": "O 100%"}, {"frequency_cm-1": 304, "symmetry": "A2u (∥ c)", "relative_intensity": 22, "raman_active": false, "kinetic_energy": "O 40%, Y 38%, Ti 17%"}, {"frequency_cm-1": 306, "symmetry": "A1u", "relative_intensity": null, "raman_active": false, "kinetic_energy": "O 100%"}, {"frequency_cm-1": 308, "symmetry": "Eu (⊥ c)", "relative_intensity": 3, "raman_active": false, "kinetic_energy": "O 73%, Ti 22%"}, {"frequency_cm-1": 351, "symmetry": "Eg", "relative_intensity": null, "raman_active": true, "kinetic_energy": "O 100%"}, {"frequency_cm-1": 367, "symmetry": "Eu (⊥ c)", "relative_intensity": 100, "raman_active": false, "kinetic_energy": "O 41%, Ti 31%, Sn 21%"}, {"frequency_cm-1": 369, "symmetry": "A2u (∥ c)", "relative_intensity": 19, "raman_active": false, "kinetic_energy": "Y 46%, Ti 41%"}, {"frequency_cm-1": 412, "symmetry": "A2u (∥ c)", "relative_intensity": 32, "raman_active": false, "kinetic_energy": "Ti 68%, O 25%"}, {"frequency_cm-1": 425, "symmetry": "Eu (⊥ c)", "relative_intensity": 0, "raman_active": false, "kinetic_energy": "O 88%"}, {"frequency_cm-1": 431, "symmetry": "A2u (∥ c)", "relative_intensity": 6, "raman_active": false, "kinetic_energy": "O 64%, Y 20%, Ti 15%"}, {"frequency_cm-1": 433, "symmetry": "Eg", "relative_intensity": null, "raman_active": true, "kinetic_energy": "O 100%"}, {"frequency_cm-1": 440, "symmetry": "A1g", "relative_intensity": null, "raman_active": true, "kinetic_energy": "O 100%"}, {"frequency_cm-1": 458, "symmetry": "A2u (∥ c)", "relative_intensity": 0, "raman_active": false, "kinetic_energy": "O 83%"}, {"frequency_cm-1": 462, "symmetry": "Eu (⊥ c)", "relative_intensity": 7, "raman_active": false, "kinetic_energy": "Ti 51%, O 33%", "motion": "stretches Ti–O"}, {"frequency_cm-1": 508, "symmetry": "A1g", "relative_intensity": null, "raman_active": true, "kinetic_energy": "O 100%"}, {"frequency_cm-1": 533, "symmetry": "Eu (⊥ c)", "relative_intensity": 11, "raman_active": false, "kinetic_energy": "O 73%, Ti 23%", "motion": "stretches Ti–O"}, {"frequency_cm-1": 540, "symmetry": "A2g", "relative_intensity": null, "raman_active": false, "kinetic_energy": "O 100%", "motion": "stretches Ti–O"}, {"frequency_cm-1": 551, "symmetry": "Eg", "relative_intensity": null, "raman_active": true, "kinetic_energy": "O 100%", "motion": "stretches Ti–O and Sn–O"}, {"frequency_cm-1": 555, "symmetry": "Eg", "relative_intensity": null, "raman_active": true, "kinetic_energy": "O 100%"}, {"frequency_cm-1": 572, "symmetry": "A1g", "relative_intensity": null, "raman_active": true, "kinetic_energy": "O 100%"}, {"frequency_cm-1": 580, "symmetry": "A2u (∥ c)", "relative_intensity": 14, "raman_active": false, "kinetic_energy": "O 90%", "motion": "stretches Sn–O"}, {"frequency_cm-1": 581, "symmetry": "A1u", "relative_intensity": null, "raman_active": false, "kinetic_energy": "O 100%", "motion": "stretches Ti–O"}, {"frequency_cm-1": 654, "symmetry": "Eu (⊥ c)", "relative_intensity": 1, "raman_active": false, "kinetic_energy": "O 96%", "motion": "stretches Sn–O and Ti–O"}, {"frequency_cm-1": 755, "symmetry": "A1g", "relative_intensity": null, "raman_active": true, "kinetic_energy": "O 100%", "motion": "stretches Sn–O and Ti–O"}, {"frequency_cm-1": 784, "symmetry": "Eg", "relative_intensity": null, "raman_active": true, "kinetic_energy": "O 100%", "motion": "stretches Ti–O"}]}}, "ground_state": {"method": "r²SCAN", "program": "dft", "energy_above_hull_meV_per_atom": 10, "magnetic_order": "none"}, "notes_on_the_results": {"notes": ["No line or strength counts as a value, since the structure is unstable.", "The Born charges, as means over directions and each element's atoms, are 3.92 for Y, 6.26 for Ti, 4.55 for Sn and −2.79 for O. A line's dipole needn't follow from the mean Born charges, since their principal values run from −4.91 to −1.74 for O.", "An imaginary frequency means that in r²SCAN the crystal would distort along that vibration. Moving the atoms along the vibration at 62i cm⁻¹ would lower the space group to R32."]}, "run_times": {"this_property": ["r²SCAN DFPT Γ-point phonons, permittivity and Born charges with their ground state (22 atoms, 50 k-points, further k-points of its own for the field's response): 41 s on 16 vCPUs (AMD EPYC)."]}}